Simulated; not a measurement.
{"formula": "SrY4S6", "space_group": "Cmcm", "property": "band gap", "method": {"name": "HSE06, without phonons or spin–orbit coupling", "program": "dft", "known_error": "In our tests HSE06 closed several narrow gaps, of up to 0.3 eV, and an optical one of 0.75 eV. A zero can also be false where the real crystal has a lower symmetry."}, "notes": ["The calculation keeps the crystal's symmetry, so it could miss a gap that needs orbitals or charges to order, or atoms to pair."], "values": {"band_gap_eV": 0.0}, "structure": {"cell": {"a": 3.938, "b": 12.959, "c": 20.168}, "sites": [["Sr", "4c", 0, 0.1577, 0.25], ["Y", "8f", 0, 0.0946, 0.6291], ["Y", "8f", 0, 0.3629, 0.5406], ["S", "4a", 0, 0, 0], ["S", "4c", 0, 0.8239, 0.25], ["S", "8f", 0, 0.2705, 0.0853], ["S", "8f", 0, 0.4573, 0.6604]], "relaxed_in": "r²SCAN", "starting_structure": "a calculated one from the Alexandria database"}, "ground_state": {"method": "r²SCAN", "program": "dft", "energy_above_hull_meV_per_atom": 21, "band_gap_eV": 0.0, "magnetic_order": "none"}, "run_times": {"this_property": ["HSE06 single point with band energies (22 atoms, 40 k-points, bands at 6 k-points): 38 s on 32 vCPUs (AMD EPYC)."]}}